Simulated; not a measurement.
{"step": "Ti(NH3)I4* → TiI4* + NH3*", "face": "TiN(100)", "about": "Part of a network of reactions for the thermal atomic layer deposition of TiN on itself. The slab was cut from the crystal at rev-vdW-DF2's lattice (a = 4.230 Å), and is 6.4 Å thick, with its lowest 50% of atoms held and N and Ti outermost. In rev-vdW-DF2 it had the lowest surface energy of 6 endings with the film's own formula, of 6 low-index faces that aren't polar, each in its smallest cell. In rev-vdW-DF2's tests of this slab with Cl, CO and an adatom, a finer k-mesh than the energies' moved an energy of adsorption by up to 0.03 eV (1.4%), a wider cell (where the site was the same) by 0.010 eV (0.5%), and more held layers by 0.12 eV (6.2%), where the percentages are of those energies' mean size. Its low work function can bring the program's warning of density in the vacuum, but 7.5 Å more vacuum moved the energies of NH₃, NH₂ and Br by under 0.001 eV (0.1% of their binding). Vibrations are taken on a rigid slab, so by the reduced mass the stretch of a bond to one of its N, other than H's, can be a quarter or more too low.", "method": "Plane-wave PAW DFT in our DFT code. rev-vdW-DF2 made the structures and vibrations, from starts that learned potentials proposed, and r²SCAN+rVV10, optB88-vdW and RPBE are single points on those structures. optB88-vdW is close kin to rev-vdW-DF2, so their agreement shows little, and RPBE has no dispersion, so it binds large fragments too weakly. A star marks what is adsorbed. Each fragment is alone in its cell on a clean face, where a film that grows is crowded and rough. Energies are electronic, with no zero-point energy unless they say so. The slab is Ti48N48, with its lowest 48 atoms held, in a cell of 1.07 nm² by 25 Å, with a dipole correction. Its k-mesh is 2×2 shifted for structures and 3×3 for energies, which are extrapolated from a Gaussian smearing of 0.2 eV. Each energy had a search for lower electronic states. rev-vdW-DF2's also tested for a magnet, and the other methods have spin only where it found one. Wavenumbers are with the slab held still, so by the reduced mass the stretch of a bond to one of its atoms is too low, by up to about half where that atom is much the lighter. Reactants and products are each at their lowest found, and apart, from runs that aren't among those timed here. For a metal complex that any cycle doses, a whole silane, H2, O2, O3 and N2O, that is only among the forms in which it lands from the gas. Atoms count as bonded within 1.22 times the sum of their covalent radii plus 0.1 Å, and hollows of different stacking aren't told apart.", "search": "The learned potential PET-MAD began 36 scans and 80 guesses with the bonds half made, and refined the lowest, which it also tried at 24 other places. Another learned potential climbed from 32 copies of the lowest tops. DFT tried 3 of the lowest paths, and a lower one may exist. Moves between sites and conformers are taken to be faster than the step. One calculator jumped between all these structures, which is the likely cause of any warning on its trajectory's energy.", "known_errors": ["Against 15 barriers of small molecules on Ru, Rh, Ir and NiAl, derived from measurements (three are those of functionals that match molecular beams, one of them RPBE), the mean absolute error was 0.41 eV (46% of the mean size) in rev-vdW-DF2, 0.50 (55%) in r²SCAN+rVV10, 0.35 (39%) in optB88-vdW and 0.16 (18%) in RPBE. On average rev-vdW-DF2 put the 7 from the gas 0.56 eV (77%) too low, the 5 splittings on the surface 0.29 eV (31%) too low and the 3 recombinations 0.28 eV (22%) too high. In rev-vdW-DF2, 29 differences between them of over 0.2 eV (0.87 on average) were 58% off, and 86% had the right sign. So rev-vdW-DF2 missed our pass mark (0.2 eV and 25%, with differences under 50% off and 85% right in sign). RPBE met it. Trends between faces are barely tested. No measured case had a halogen, a precursor or a large ligand, or was on Mo or a silicide.", "In all 26 whole reactions that were checked against tabulated enthalpies (of metal halides, carbonyls and RuO₄), all four methods put the way from the gaseous precursor to the film too far uphill, by a mean 1.6 to 1.9 eV a molecule (47% to 57% of the mean size). Their spread doesn't show this error, and how it's shared among the steps is unknown.", "A random 162 steps were searched again on PET-MAD alone, about three times as hard and from another seed. In rev-vdW-DF2 its top was over 0.1 eV lower (about 14% of a typical barrier) in 24, and that much higher in 11. Only 10 of the lower ones were converged saddles that lead to the products, and those were at most 0.5 eV lower.", "As a test of the program alone, VASP made r²SCAN+rVV10 single points on the same structures for 1099 steps of smaller fragments without spin. Its barriers differed from our DFT code's by a mean 0.004 eV (0.6% of their mean size), and by at most 0.03."], "outcome": "On the lowest proposed path DFT found no saddle, and its products relaxed straight back to the reactants. The path may rise further, so the barrier is a lower bound for it. The top is no stationary point: DFT relaxed it with its reacting coordinates held where PET-MAD's path was highest, and with springs on any other bond within the adsorbate that was about to part.", "top_above_the_reactants_eV": {"r²SCAN+rVV10": 0.79, "optB88-vdW": 0.63, "RPBE": 0.32}, "reaction_energy_eV": {"rev-vdW-DF2": 1.85, "r²SCAN+rVV10": 1.9, "optB88-vdW": 1.78, "RPBE": 1.1, "range": "0.80 eV, 48% of their mean size (0.12 eV without RPBE)", "signs": "agree"}, "rates": {"about": "By transition-state theory, at kT/h over the highest in free energy of the top and the two sides, with no tunnelling, diffusion or count of equivalent paths. Where two fragments meet, a constant is per site, and is to be multiplied by both coverages. The adsorbate's atoms vibrate harmonically on a rigid slab, with imaginary modes and those under 50 cm⁻¹ raised to that, which understates the entropy of what is loosely bound.", "°C": [200, 300, 400], "forward": {"rev-vdW-DF2_zero_point_change_to_the_top_eV": -0.09, "rev-vdW-DF2_prefactor_over_the_top_at_300_°C_per_s": "4.3e+14", "log10_rate_constant_per_s": {"rev-vdW-DF2": [-5.2, -1.7, 0.8], "r²SCAN+rVV10": [-5.8, -2.2, 0.4], "optB88-vdW": [-4.5, -1.1, 1.3], "RPBE": [2.7, 4.8, 6.3], "range": [8.5, 7.0, 5.9], "range_without_RPBE": [1.3, 1.1, 0.9]}}, "backward": "In every method its free energy only falls, so it's at the theory's ceiling of kT/h, about 1e13 per s."}, "in_rev-vdW-DF2": {"apart": {"Ti(NH3)I4*": "Ti to 1 N and 4 Ti; I to 1 Ti (×4)", "TiI4*": "I to 1 Ti (×3)", "NH3*": "N to 1 Ti"}, "along_the_path": {"before": {"parting_Ti1–N6_Å": 2.35, "bonded": "Ti to 1 N and 4 Ti; I to 1 Ti (×4)"}, "top": {"eV_against_the_top_on_the_structures_mesh": 0.0, "parting_Ti1–N6_Å": 3.93, "bonded": "Ti to 1 N and 4 Ti; I to 1 Ti (×4)"}}, "at_the_top": {"bonds_to_the_slab_Å": {"Ti1–N(s)": [1.98], "Ti1–Ti(s)": [3.07, 3.08, 3.08, 3.08], "I2–Ti(s)": [2.88], "I3–Ti(s)": [2.89], "I4–Ti(s)": [2.89], "I5–Ti(s)": [2.88]}, "own_bonds_Å": {"Ti1–I2": 2.78, "Ti1–I3": 2.77, "Ti1–I4": 2.78, "Ti1–I5": 2.78, "N6–H7": 1.02, "N6–H8": 1.02, "N6–H9": 1.02}, "bader_charge_e": -0.69, "bader_charges_e": {"Ti1": 1.48, "I2": -0.54, "I3": -0.54, "I4": -0.54, "I5": -0.54, "N6": -1.01, "H7": 0.34, "H8": 0.34, "H9": 0.34}, "work_function_eV": {"clean": 3.17, "with_it": 3.83}, "d_band_centre_of_the_bonded_atoms_when_clean_eV": 0.79, "moment_of_the_cell_μB": 0.28, "largest_move_of_a_slab_atom_Å": 0.21, "wavenumbers_cm-1": "52i 24 30 30 39 39 52 77 79 81 81 86 87 91 104 105 108 114 235 236 283 996 1612 1614 3368 3491 3491", "structure_Å": "Ti1 0.00 0.00 2.14; I2 2.64 0.53 2.82; I3 -2.64 -0.53 2.82; I4 0.53 -2.64 2.82; I5 -0.53 2.64 2.82; N6 0.07 0.03 6.07; H7 -0.85 -0.07 6.50; H8 0.65 -0.73 6.42; H9 0.47 0.90 6.40; Ti(s) -0.43 2.15 -0.02; Ti(s) 2.15 0.44 -0.02; Ti(s) -2.15 -0.43 -0.02; Ti(s) 0.43 -2.14 -0.02; N(s) 0.00 0.00 0.16"}}, "notes": ["TiI4* is taken as it lands from the gas, with no full bond from its Ti to the slab. A form with one may be much lower, and may be the one in which it lands on another face.", "Another path has a saddle in rev-vdW-DF2, at +0.91 eV from this top.", "In rev-vdW-DF2, r²SCAN+rVV10, optB88-vdW, RPBE the top lies below the reactants or the products, so the barrier is only the rise to the higher of those."], "run_times": ["a search for a fragment's poses with the learned potential PET-MAD (105 atoms): 511 s on 16 vCPUs (AMD EPYC).", "a search for a step's saddles with the learned potential PET-MAD (105 atoms): 5,671 s on 16 vCPUs (Intel Xeon).", "rev-vdW-DF2 search for a saddle and its ends in our DFT code, with the learned potential PET-MAD choosing the steps, 2 runs (105 atoms): 1,471 to 2,316 s each on 16 vCPUs (Intel Xeon).", "rev-vdW-DF2 relaxation of a slab in our DFT code (96 atoms): 72 s on 16 vCPUs (Intel Xeon).", "rev-vdW-DF2 single point on a slab in our DFT code, with a search for lower electronic states, 2 runs (96 atoms): 53 to 339 s each on 16 vCPUs (AMD EPYC, Intel Xeon).", "r²SCAN+rVV10 single point on a slab in our DFT code, with a search for lower electronic states (96 atoms): 141 s on 16 vCPUs (AMD EPYC).", "optB88-vdW single point on a slab in our DFT code, with a search for lower electronic states (96 atoms): 53 s on 16 vCPUs (AMD EPYC).", "RPBE single point on a slab in our DFT code, with a search for lower electronic states (96 atoms): 125 s on 16 vCPUs (Intel Xeon).", "searches for saddles and their ends with a learned potential, and not DFT (105 atoms): 22 s on one shared H100.", "rev-vdW-DF2 single point on a slab in our DFT code, with a search for lower electronic states (105 atoms): 646 s on 32 vCPUs (Intel Xeon).", "r²SCAN+rVV10 single point on a slab in our DFT code, with a search for lower electronic states (105 atoms): 739 s on 32 vCPUs (Intel Xeon).", "optB88-vdW single point on a slab in our DFT code, with a search for lower electronic states (105 atoms): 816 s on 32 vCPUs (Intel Xeon).", "RPBE single point on a slab in our DFT code, with a search for lower electronic states (105 atoms): 408 s on 32 vCPUs (Intel Xeon).", "rev-vdW-DF2 force constants of an adsorbate by finite differences in our DFT code, 2 runs (105 atoms): 1,402 to 2,632 s each on 16 vCPUs (Intel Xeon)."]}